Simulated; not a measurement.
{"formula": "K3AuSn4", "space_group": "Pmmn", "property": "lattice thermal conductivity", "of": {"temperature_K": 300}, "method": {"name": "the phonons' Boltzmann equation with three-phonon, four-phonon and isotope scattering, and wave-like tunnelling between branches, on forces from r²SCAN", "program": "The DFT code, phono3py 4.13 and FourPhonon 1.3, with our own scripts for the force constants", "known_error": "In our test of r²SCAN near 300 K on 7 crystals with such strongly damped phonons, it was typically a factor of 1.4 from the measured value, and mostly too low."}, "notes": ["The crystal is taken as perfectly ordered, and any mixing of its elements on one kind of site, as in a solid solution, would usually lower the conductivity, and greatly if their masses differ widely.", "The conductivity is a mean over directions, for the perfect lattice as it is at 0 K, whether or not that survives to this temperature.", "The force constants were fitted to the forces in 86 randomly displaced supercells, with Born charges found by perturbation theory with r²SCAN.", "The strongest bonds set the cubic forces' share, which says little of a loosely held atom.", "The carriers' medians are weighted by the heat that each mode carries, and that of the free path needn't be the product of the other two. These medians follow whichever modes still carry the heat, so more scattering can raise them.", "The carriers' speed along a direction is only its part that way, and the figures that name no direction are of the mean.", "Branches are counted from the lowest at each wavevector.", "The phonons' mesh has 495 wavevectors, and a listed mode's share of the heat is that of all its equivalent wavevectors together. The modes nearest Γ also stand for the longer waves that the mesh misses, so their shares, and those of the lowest frequencies, depend on the mesh. The four-phonon rates are sampled at random, so the lifetime and share of a mode that is scattered mostly that way can be far off.", "Tunnelling between branches is in the conductivity, and is left out of the shares of the heat and of the medians.", "An element's sites are numbered in the order in which the structure lists them.", "Wavevectors q are in the reciprocal axes of the conventional cell.", "The values leave out spin–orbit coupling.", "The remaining notes are on the crystal's structure and ground state.", "In an intermetallic compound, boride, carbide or silicide of a transition metal, the gap in r²SCAN can be too wide as well as too narrow."], "caution": "Some of these results are doubtful; see the notes after them.", "structure": {"origin_choice": 2, "cell": {"a": 6.995, "b": 12.625, "c": 6.582}, "sites": [["K", "2a", 0.25, 0.25, 0.0616], ["K", "4e", 0.25, 0.005, 0.6698], ["Au", "2b", 0.25, 0.75, 0.8142], ["Sn", "4e", 0.25, 0.6268, 0.1665], ["Sn", "4f", 0.5257, 0.25, 0.5391]], "relaxed_in": "r²SCAN", "starting_structure": "a calculated one from the Materials Project"}, "values": {"conductivity_W_per_m_K": 0.61, "conductivity_by_axis_W_per_m_K": {"a": 0.39, "b": 0.39, "c": 1.1}, "isotopically_pure_conductivity_W_per_m_K": 0.61, "conductivity_in_100_nm_grains_W_per_m_K": 0.5, "conductivity_by_axis_within_one_100_nm_grain_W_per_m_K": {"a": 0.32, "b": 0.3, "c": 0.87}, "frequency_below_which_heat_is_carried_in_100_nm_grains_cm-1": {"50%": 25, "90%": 58}, "percent_of_heat_by_the_lowest_three_branches_in_100_nm_grains": 55, "lattice_thermal_diffusivity_mm2_per_s": 0.54, "isochoric_heat_capacity_MJ_per_m3_K": 1.12, "heat_carriers": {"median_free_path_nm": 15, "median_speed_km_per_s": 1.5, "median_lifetime_ps": 9.7, "percent_of_heat_capacity_that_carries_half_the_heat": 1.1}, "heat_carriers_along_the_best_direction": {"median_speed_km_per_s": 1.8, "median_lifetime_ps": 8.7, "percent_of_heat_capacity_that_carries_half_the_heat": 0.72}, "heat_carriers_along_the_worst_direction": {"median_speed_km_per_s": 0.99, "median_lifetime_ps": 15, "percent_of_heat_capacity_that_carries_half_the_heat": 0.26}, "frequency_below_which_heat_is_carried_cm-1": {"50%": 22, "90%": 51}, "percent_of_heat_by_frequency_cm-1": {"0 to 10": 11, "10 to 20": 32, "20 to 30": 28, "30 to 40": 13, "40 to 50": 5, "50 to 60": 5, "60 to 70": 2, "over 70": 4}, "percent_of_heat_by_branch": {"1": 14, "2": 22, "3": 26, "4": 6, "5": 5, "6": 1, "7 to 48": 26}, "modes_that_carry_the_most_heat": [{"branch": 3, "at": "q = (0, 1/5, 1/11)", "equivalent_wavevectors": 4, "frequency_cm-1": 19, "speed_km_per_s": 3.2, "lifetime_ps": 24, "percent_of_heat": 4.2}, {"branch": 3, "at": "q = (1/9, 0, 1/11)", "equivalent_wavevectors": 4, "frequency_cm-1": 19, "speed_km_per_s": 3.4, "lifetime_ps": 19, "percent_of_heat": 3.6}, {"branch": 3, "at": "q = (1/9, 1/5, 1/11)", "equivalent_wavevectors": 8, "frequency_cm-1": 20, "speed_km_per_s": 2.5, "lifetime_ps": 17, "percent_of_heat": 3.3}, {"branch": 3, "at": "q = (0, 0, 1/11)", "equivalent_wavevectors": 2, "frequency_cm-1": 18, "speed_km_per_s": 3.8, "lifetime_ps": 21, "percent_of_heat": 2.6}, {"branch": 2, "at": "q = (0, 1/5, 0)", "equivalent_wavevectors": 2, "frequency_cm-1": 7, "speed_km_per_s": 1.2, "lifetime_ps": 120, "percent_of_heat": 2.0}, {"branch": 2, "at": "q = (1/9, 0, 0)", "equivalent_wavevectors": 2, "frequency_cm-1": 7, "speed_km_per_s": 1.3, "lifetime_ps": 110, "percent_of_heat": 1.9}, {"branch": 2, "at": "q = (2/9, 1/5, 1/11)", "equivalent_wavevectors": 8, "frequency_cm-1": 19, "speed_km_per_s": 2.2, "lifetime_ps": 14, "percent_of_heat": 1.7}, {"branch": 3, "at": "q = (0, 1/5, 0)", "equivalent_wavevectors": 2, "frequency_cm-1": 11, "speed_km_per_s": 2.0, "lifetime_ps": 37, "percent_of_heat": 1.7}], "heat_capacity_weighted_anharmonic_linewidth_percent_of_frequency": 5.9, "cubic_forces_at_classical_thermal_displacements_percent_of_harmonic": 25, "four_phonon_percent_of_heat_carrying_phonons_scattering": 20, "tunnelling_percent_of_conductivity": 13}, "ground_state": {"method": "r²SCAN", "program": "dft", "energy_above_hull_meV_per_atom": 0, "magnetic_order": "none"}, "notes_on_the_results": {"notes": ["Those differ slightly, which adds to the error of any difference between the runs, and can by itself fail a check.", "The conductivity would be 28% higher without four-phonon scattering, and unchanged in the relaxation-time approximation.", "Our own correction for the longest sound waves, which phono3py's mesh samples poorly, gives 10% of the conductivity.", "The grains' walls are taken to scatter every phonon. The conductivity in grains includes 0.08 W/(m K) of tunnelling, which was calculated again with the walls' scattering added to the modes' widths. The values by axis within one grain include tunnelling.", "Tunnelling isn't calculated again for the mean values without four-phonon scattering and with one isotope of each element, but is held at 0.08 W/(m K).", "By the fitted force constants, the lowest optical mode at Γ is 22 cm⁻¹, moving the atoms mostly along a, with 53% of its kinetic energy on Sn (29% on Sn2 and 24% on Sn1) and 41% on Au; and the lowest mode of the waves that double the cell, at q = (0, 1/2, 0), is 15 cm⁻¹, moving the atoms mostly along a, with 58% of its kinetic energy on Sn (30% on Sn2 and 28% on Sn1), 31% on Au and 11% on K. Under 40 cm⁻¹ the fit can be off by tens of cm⁻¹, and can hide a weak instability. A mode can be low because its atoms are heavy, so these shares needn't show which atom is held most loosely.", "At 300 K its phonons are strongly damped. Heat then also shifts their frequencies, which is left out, and can change the value by a third or more.", "A separate calculation of its harmonic spectrum, by frozen waves, found no imaginary mode at its own wavevectors."]}, "run_times": {"this_property": ["Drawing of randomly displaced supercells: 2 s on 4 vCPUs (AMD EPYC).", "r²SCAN single point, 90 runs: from 19 s (48 atoms, 12 k-points) to 2.4 min (80 atoms, 2×2×2 k-mesh) on 16 vCPUs, summing to 69 min.", "r²SCAN DFPT permittivity and Born charges with their ground state (16 atoms, 64 k-points, 240-point k-mesh for the field's response in a reduced basis): 12 min on 16 vCPUs (AMD EPYC).", "r²SCAN DFPT permittivity and Born charges with their ground state (16 atoms, 280 k-points, further k-points of its own for the field's response): 9.1 min on 16 vCPUs (AMD EPYC).", "phono3py and FourPhonon, phonon Boltzmann transport with three-phonon scattering and randomly sampled four-phonon processes, after a fit of force constants to given forces (16 atoms, 495 three-phonon q-points): 3.3 min on 16 vCPUs (AMD EPYC).", "Together these used 25 vCPU-hours."]}}